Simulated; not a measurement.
{"formula": "NaAg2Bi3S6", "space_group": "C2/m", "property": "effective masses", "method": {"name": "r²SCAN without spin–orbit coupling or phonons, as the bare bands' conductivity masses, averaged over each edge's carriers at 300 K", "program": "The DFT code and BoltzTraP2 26.3.1", "known_error": "Without spin–orbit coupling, masses in compounds of Tl, Pb, Bi, Po or At can be far off, and in our tests on two lead chalcogenides were about four times the measured ones or more."}, "notes": ["A carrier's mass is the harmonic mean over directions.", "The distance to the next band is the least at one k-point, among the states within 0.1 eV of the edge.", "Spin–orbit coupling on its heavy atoms can change the masses markedly.", "Coordinates of k are in the reciprocal axes of the conventional cell.", "The remaining notes are on the crystal's structure and ground state.", "r²SCAN puts Cu's and Ag's filled d levels too high, so such a compound's gap is typically 0.6 to 1.1 eV too narrow, and can close.", "With spin–orbit coupling a gap in r²SCAN is usually too narrow, so it needn't be nearer the real one than the gap without."], "structure": {"cell": {"a": 17.39, "b": 4.029, "c": 7.986, "beta": 102.53}, "sites": [["Na", "2a", 0, 0, 0], ["Ag", "4i", 0.3352, 0, 0.6709], ["Bi", "2c", 0, 0, 0.5], ["Bi", "4i", 0.3323, 0, 0.1701], ["S", "4i", 0.1685, 0, 0.0856], ["S", "4i", 0.1688, 0, 0.5803], ["S", "4i", 0.4987, 0, 0.7455]], "relaxed_in": "r²SCAN", "starting_structure": "a calculated one from the Alexandria database"}, "values": {"electron_mass_mₑ": 0.28, "electron_masses_by_direction_mₑ": {"at 20° from [10−1]": 1.9, "across that direction": 0.19}, "electron_density_of_states_mass_mₑ": 0.39, "effective_density_of_conduction_states_at_300_K_per_cm3": 6.2e+18, "conduction_bottom_at": "zone-boundary point k = (1, 0, −0.5)", "distance_to_the_next_conduction_band_eV": 0.4, "hole_mass_mₑ": 0.54, "hole_masses_by_direction_mₑ": {"along b": 0.41, "normal to the ab plane": 0.47, "along a": 1.0}, "hole_density_of_states_mass_mₑ": 1.7, "effective_density_of_valence_states_at_300_K_per_cm3": 5.5e+19, "valence_top_at": "near k = (1, 0.22, −0.5)", "distance_to_the_next_valence_band_eV": 0.03}, "ground_state": {"method": "r²SCAN", "program": "dft", "energy_above_hull_meV_per_atom": 11, "magnetic_order": "none"}, "run_times": {"this_property": ["r²SCAN single point with band energies, 2 runs (12 atoms, 36 k-points): 11 s (bands at 1 k-point) and 32 s (bands at 58 k-points) on 4 vCPUs (Intel Xeon).", "r²SCAN single point with band energies, 4 runs (12 atoms, 36 k-points): from 13 s (bands at 252 k-points) to 28 s (bands at 320 k-points) on 16 vCPUs (Intel Xeon), summing to 82 s.", "BoltzTraP2, band interpolation and Boltzmann transport (12 atoms, 5 bands, 556 irreducible k-points): 5 s on 4 vCPUs (Intel Xeon).", "Together these used 25 vCPU-minutes."]}}